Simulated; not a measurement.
{"formula": "La3AuIn3Ge2", "space_group": "P-62m", "property": "relaxed structure and formation energy", "method": {"name": "r²SCAN", "program": "dft", "known_error": "On alloys and other crystals with few anions or none in our tests, it missed measured formation enthalpies by 0.05 eV per atom and volumes by 1.5% on average. Its competing phases and elements may have used any of our builds. Put on one zero, their energies agreed within 0.13 meV per atom in nine of ten, but about one magnetic run in fifty ended in another state."}, "notes": ["A learned potential took the relaxation's first steps, and DFT finished it. No distortion of lower symmetry was looked for, except any that an order of spins or orbitals brings, so the crystal may be unstable against one.", "The values with spin–orbit coupling rest on a further run, with no atom moved. All the others leave it out.", "The hull is built from a list of measured and predicted phases of these elements, in the same method. Most of those were relaxed by a learned potential and then loosely by DFT, which in a few left the potential's cell as it was.", "In our tests the cohesive energies of 22 transition metals missed by 0.4 eV per atom on average, and a compound carries its elements' errors in proportion.", "The states at the Fermi level are averaged over about 0.1 eV.", "The formation energy is relative to double hcp La, fcc Au, tetragonal In and diamond Ge.", "Our list of phases has no other structure of this formula, so none was compared."], "values": {"formation_energy_eV_per_atom": -0.787, "energy_above_hull_meV_per_atom": 24, "cohesive_energy_eV_per_atom": 4.14, "band_gap_eV": 0.0, "states_at_fermi_level_per_eV_per_atom": 0.58, "unenhanced_sommerfeld_coefficient_mJ_per_K2_per_mol_of_atoms": 1.36, "density_g_per_cm3": 7.98, "volume_Å3_per_atom": 25.52, "magnetic_order": "none", "formation_energy_with_spin_orbit_eV_per_atom": -0.795, "band_gap_with_spin_orbit_eV": 0.0, "states_at_fermi_level_with_spin_orbit_per_eV_per_atom": 0.57, "dimensions_of_bonding": 3, "is_polar": false, "nearest_neighbours_Å": {"Au–In": 2.93, "In–Ge": 2.96, "La–Au": 3.13}, "neighbours": {"La": "1 Au at 3.13 Å, 4 Ge at 3.24 Å, 6 In (2 at 3.50 and 4 at 3.55 Å) and 4 La at 4.01 Å", "Au": "6 In at 2.93 Å and 3 La at 3.13 Å", "In": "2 Au at 2.93 Å, 2 Ge at 2.96 Å, 2 In at 3.21 Å and 6 La (2 at 3.50 and 4 at 3.55 Å)", "Ge": "3 In at 2.96 Å and 6 La at 3.24 Å"}, "lowest_mixture_of_other_formulas": [{"formula": "La2InGe2", "space_group": "P4/mbm", "share_of_atoms": 0.37, "formation_energy_eV_per_atom": -0.868, "structure_is_from": "the Materials Project"}, {"formula": "LaIn3", "space_group": "P6_3/mmc", "share_of_atoms": 0.296, "formation_energy_eV_per_atom": -0.598, "structure_is_by_analogy": true}, {"formula": "LaAuGe", "space_group": "P6_3mc", "share_of_atoms": 0.222, "formation_energy_eV_per_atom": -0.977, "structure_is_from": "the Materials Project"}, {"formula": "LaAuIn", "space_group": "P-62m", "share_of_atoms": 0.111, "formation_energy_eV_per_atom": -0.866, "structure_is_from": "the Materials Project"}], "energy_above_that_mixture_meV_per_atom": 24}, "structure": {"cell": {"a": 7.651, "c": 4.531}, "sites": [["La", "3f", 0.4097, 0, 0], ["Au", "1a", 0, 0, 0], ["In", "3g", 0.7579, 0, 0.5], ["Ge", "2d", "1/3", "2/3", 0.5]], "relaxed_in": "r²SCAN", "before_relaxation": {"source": "a calculated one from the Alexandria database", "space_group": "P-62m", "cell": {"a": 7.687, "c": 4.539}, "sites": [["La", "3f", 0.41, 0, 0], ["Au", "1a", 0, 0, 0], ["In", "3g", 0.7555, 0, 0.5], ["Ge", "2d", "1/3", "2/3", 0.5]]}}, "notes_on_the_results": {"notes": ["No lower state came from starting with parallel or opposed spins."]}, "run_times": {"relaxation_and_ground_state": ["The learned potential PET-MAD, first guess at the structure, which DFT may not use (9 atoms): 16 s on 4 vCPUs (AMD EPYC).", "r²SCAN single point, 9 runs: from 12 s (9 atoms, 200 k-points, light settings) to 55 s (18 atoms, 100 k-points, spin-polarised, light settings) on 4 vCPUs (AMD EPYC), summing to 4.2 min.", "r²SCAN single point, 3 runs (18 atoms, spin-polarised, light settings): from 35 s (100 k-points) to 40 s (144 k-points) on 16 vCPUs (AMD EPYC), summing to 1.9 min.", "r²SCAN relaxation (9 atoms, 200 k-points, 5 steps): 31 s on 4 vCPUs (AMD EPYC).", "r²SCAN single point with band energies (9 atoms, 225 k-points, bands at 116 k-points): 14 s on 16 vCPUs (AMD EPYC).", "r²SCAN single point with density of states (9 atoms, 112 k-points, 896-point k-mesh for the density of states): 26 s on 4 vCPUs (AMD EPYC).", "r²SCAN+SOC single point with density of states (9 atoms, 112 k-points, 896-point k-mesh for the density of states): 33 s on 16 vCPUs (AMD EPYC).", "Together these used 64 vCPU-minutes."]}}